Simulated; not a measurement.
{"formula": "SrCu3Sn4O12", "space_group": "Im-3", "property": "surface energy and band edges", "of": {"face": "(2 1 1)", "terminations": ["O, with O at 0.32 Å and Cu2Sn2O2 at 0.49 Å beneath it as cut", "O, with O at 0.22 Å and O at 0.54 Å beneath it as cut"]}, "method": {"name": "r²SCAN on a slab", "program": "dft"}, "notes": ["The cut breaks 11.0 Sn–O (2.07 Å), 6.9 Sr–O (2.73 Å) and 4.1 Cu–O (1.98 Å) bonds per nm², for the two new faces together.", "The slab's two sides differ, so its energy and stress are their means, and any pair of numbers is in the order of the terminations.", "The slab is bare and stoichiometric. A learned potential (PET-OMat) chose its cut.", "The values leave out spin–orbit coupling.", "The remaining notes are on the crystal's structure and ground state.", "r²SCAN can choose the wrong magnetic order, or give one to a crystal that really has none."], "caution": "Some of these results are doubtful; see the notes after them.", "structure": {"cell": {"a": 7.695}, "sites": [["Sr", "2a", 0, 0, 0], ["Cu", "6b", 0, 0.5, 0.5], ["Sn", "8c", 0.25, 0.25, 0.25], ["O", "24g", 0, 0.1726, 0.3097]], "relaxed_in": "r²SCAN", "starting_structure": "a calculated one from the Materials Project", "slab": {"atoms": 120, "thickness_A": 18.8, "surface_cell": {"a": 6.66, "b": 10.88, "gamma": 90.0}}}, "values": {"mean_surface_energy_J_per_m2": null, "ionisation_energy_eV": null, "electron_affinity_eV": null}, "ground_state": {"method": "r²SCAN", "program": "dft", "energy_above_hull_meV_per_atom": 23, "magnetic_order": "ferromagnetic"}, "notes_on_the_results": {"notes": ["As cut, the slab has an electric field inside, from a polar cut or from charge that passes between its sides, and it wasn't relaxed. Another termination of this face needn't have one. Such a field tilts a slab's levels, and makes its energy depend on its thickness. So its figures are unreliable, and none is given as a value.", "The remaining notes are on the crystal's structure and ground state.", "Without a U, the gap in r²SCAN of a compound with moments on an open d shell can be several times too narrow."], "on_the_method": {"known_error": "None applies, since it gives no value."}}, "run_times": {"this_property": ["The learned potential PET-OMat, first guess at the structure, which DFT may not use (20 atoms): 8 s on 4 vCPUs (AMD EPYC).", "The learned potential PET-OMat, screening and relaxations of candidate slabs, 4 runs: from 1.8 min (at most 96 atoms, 1 face) to 7.5 min (at most 200 atoms, 6 faces) on 16 vCPUs (AMD EPYC), summing to 14 min.", "r²SCAN single point, 17 runs (spin-polarised): from 20 s (40 atoms, 9 k-points, cell with vacuum) to 13 min (100 atoms, 64 k-points, cell with vacuum) on 16 vCPUs, summing to 65 min.", "r²SCAN single point, 5 runs (20 atoms, spin-polarised): from 41 s (64 k-points) to 2.1 min (175 k-points) on 4 vCPUs (Intel Xeon), summing to 5.9 min.", "r²SCAN single point, 3 runs (120 atoms, 45 k-points, spin-polarised, cell with vacuum): 22 to 27 min each on 32 vCPUs (Intel Xeon), summing to 74 min.", "r²SCAN relaxation in a fixed cell, 6 runs (spin-polarised, cell with vacuum): from 56 s (60 atoms, 16 k-points, 5 steps) to 21 min (80 atoms, 24 k-points, 6 steps) on 16 vCPUs, summing to 32 min.", "r²SCAN relaxation in a fixed cell (120 atoms, 24 k-points, spin-polarised, cell with vacuum, 20 steps): 59 min on 32 vCPUs (Intel Xeon).", "r²SCAN single point with band energies, 2 runs (spin-polarised, cell with vacuum): 89 s (60 atoms, 25 k-points, bands at 13 k-points) and 12 min (100 atoms, 16 k-points, bands at 16 k-points) on 16 vCPUs.", "r²SCAN single point with band energies (20 atoms, 32 k-points, bands at 1 k-point, spin-polarised): 20 s on 4 vCPUs (Intel Xeon).", "r²SCAN single point with band energies (120 atoms, 45 k-points, bands at 17 k-points, spin-polarised, cell with vacuum): 30 min on 32 vCPUs (Intel Xeon).", "HSE06 single point, 3 runs (spin-polarised): from 32 s (20 atoms, 32 k-points) to 14 min (60 atoms, 9 k-points, cell with vacuum) on 16 vCPUs, summing to 17 min.", "HSE06 single point (80 atoms, 8 k-points, spin-polarised, cell with vacuum): 16 min on 32 vCPUs (Intel Xeon).", "Together these used 134 vCPU-hours.", "These runs were for 5 cuts of its faces together."]}}